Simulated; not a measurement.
{"formula": "Mg4Ta2O9", "space_group": "P-3c1", "property": "the band gap in LAK, TASK, mTASK or HLE17, semilocal stand-ins for a hybrid", "method": {"name": "a meta-GGA made for gaps, starting from the crystal as relaxed in r²SCAN", "program": "VASP 6.6.1", "settings": {"functional": "TASK"}, "run_in": "TASK", "in_general": "Each meta-GGA is self-consistent on the ground state's structure and magnetic order, without spin–orbit coupling. In our tests against measured gaps, mean errors for s–p semiconductors and wide-gap insulators were: TASK +0.1 and −0.5 eV, mTASK +0.4 and +0.5, LAK −0.2 and −2.4, HLE17 −0.3 and −1.7, and r²SCAN −0.6 and −2.5. All were low for oxides with empty d shells, and TASK averaged −0.7 in oxides and fluorides. VASP gives the levels, and our own scripts find the band edges. Any check in GPAW calls Libxc through a wrapper of our own for LAK and HLE17, and makes some of its PAW files afresh."}, "values": {"band_gap_in_TASK_in_eV": 5.62, "excess_of_the_least_direct_gap_over_the_band_gap_in_TASK_in_eV": 0}, "structure": {"cell": {"a": 5.155, "c": 14.029}, "sites": [["Mg", "4d", "1/3", "2/3", 0.0162], ["Mg", "4d", "1/3", "2/3", 0.3094], ["Ta", "4c", 0, 0, 0.1427], ["O", "6f", 0.2885, 0, 0.25], ["O", "12g", 0.0287, 0.3467, 0.9153]], "relaxed_in": "r²SCAN", "starting_structure": "a measured one from the Crystallography Open Database"}, "notes_on_the_results": {"notes": ["Band gap in TASK, by VASP, on the structure that r²SCAN gave: 5.62 eV, direct, at Γ.", "Band gap in r²SCAN itself, by our DFT code in the ground state: 4.85 eV, direct, at Γ."]}, "run_times": {"this_calculation": ["VASP, TASK ground state and band-edge search (30 atoms, 36 k-points): 7.8 min on 16 vCPUs (AMD EPYC)."]}}